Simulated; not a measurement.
{"formula": "NpRh2Ge2", "space_group": "I4/mmm", "property": "surface energy and work function", "of": {"face": "(1 0 3)", "termination": "Rh, with Ge at 0.32 Å beneath it as cut"}, "method": {"name": "r²SCAN on a slab", "program": "dft", "known_error": "In our r²SCAN tests on four faces of Fe and Ni, work functions were 0.25 to 1.0 eV too low, and Fe's mean surface energy matched measurement; other magnets' are untested."}, "notes": ["The slab was started in the crystal's magnetic order, and no other was tried at the face.", "Its f electrons can settle in other orbitals than the crystal's, which isn't checked directly. In our tests that moved a metal's surface energy by about 0.1 J/m², and made an oxide's far too high.", "The surface stress is rough: in our test on one face of a metal, it went from 0.8 to 1.9 N/m with the mesh and the thickness.", "The moments are sizes, for each element's outermost atoms, however deep those lie. Each is within a sphere whose radius is about 0.4 of its atom's shortest bond, so a change in that bond at the face changes the value by that alone.", "The slab is bare and stoichiometric. A learned potential (PET-OMat) chose its cut and starting positions, from which r²SCAN relaxed it. A reconstruction may have been missed, and no other thickness was tried.", "The values leave out spin–orbit coupling.", "The remaining notes are on the crystal's structure and ground state.", "A partly filled 5f shell has several states in r²SCAN, and a calculation can end in one that is up to 0.1 eV per atom above the lowest, with another gap and another ranking of the magnetic orders. In our tests, r²SCAN's volumes for metals with moments on uranium, plutonium or americium ran from 6% too small to 15% too large.", "The ground state's moments on neptunium are the spins alone, without the orbital moments that spin–orbit coupling brings. The real moments on neptunium, and their order, may be quite different, and in many such metals they vanish.", "DFT can miss strong correlation in the 5f bands of neptunium, so the real states at the Fermi level may be quite different.", "r²SCAN can give a metal moments that are too large, or that the real one lacks, and can choose the wrong order."], "caution": "The crystal's structure or ground state is in some doubt; see the notes after the results.", "values": {"surface_energy_J_per_m2": 1.23, "work_function_eV": 4.15, "tensile_surface_stress_averaged_over_directions_N_per_m": -0.6, "outer_atoms_move_out_from_slab_middle_A": {"Rh": -0.45}, "moment_within_spheres_of_topmost_atoms_μB": {"Np": 3.76}, "their_moment_within_spheres_in_the_crystal_μB": {"Np": 3.82}}, "structure": {"cell": {"a": 4.133, "c": 10.483}, "sites": [["Np", "2a", 0, 0, 0], ["Rh", "4d", 0, 0.5, 0.25], ["Ge", "4e", 0, 0, 0.3762]], "relaxed_in": "r²SCAN", "starting_structure": "a calculated one from the Materials Project", "slab": {"atoms": 20, "thickness_A": 10.7, "surface_cell": {"a": 4.14, "b": 8.38, "gamma": 104.3}}}, "ground_state": {"method": "r²SCAN", "program": "dft", "energy_above_hull_meV_per_atom": 0, "magnetic_order": "ferromagnetic", "kind_of_order_is_decided_in_this_method": false}, "notes_on_the_results": {"notes": ["The cut breaks 17.9 Np–Rh (3.33 to 3.34 Å), 11.9 Np–Ge (3.19 Å), 6.0 Rh–Ge (2.46 Å), 6.0 Rh–Rh (2.92 Å) and 3.0 Ge–Ge (2.60 Å) bonds per nm², for the two new faces together.", "The remaining notes are on the crystal's structure and ground state.", "The magnetic order is undecided, since an order that lay near or below parallel spins in rougher runs has no final run on this structure."]}, "run_times": {"this_property": ["The learned potential PET-OMat, first guess at the structure, which DFT may not use (10 atoms): 10 s on 4 vCPUs (AMD EPYC).", "The learned potential PET-OMat, screening and relaxations of candidate slabs, 3 runs (at most 96 atoms): from 51 s (1 face) to 3.3 min (12 faces) on 16 vCPUs (AMD EPYC), summing to 5.4 min.", "r²SCAN relaxation in a fixed cell, with its SCF unconverged, 5 runs (spin-polarised, cell with vacuum): from 8.3 min (20 atoms, 45 k-points) to 1.8 h (40 atoms, 36 k-points, 3 steps) on 16 vCPUs (AMD EPYC), summing to 3.9 h.", "r²SCAN relaxation in a fixed cell, 3 runs (spin-polarised, cell with vacuum): from 18 min (20 atoms, 45 k-points, 4 steps) to 2.7 h (40 atoms, 27 k-points, 5 steps) on 32 vCPUs (AMD EPYC), summing to 3.9 h.", "r²SCAN relaxation in a fixed cell (20 atoms, 81 k-points, spin-polarised, cell with vacuum, 7 steps): 27 min on 16 vCPUs (AMD EPYC).", "r²SCAN single point, 2 runs (spin-polarised, cell with vacuum): 7.4 min (20 atoms, 98 k-points) and 68 min (40 atoms, 56 k-points) on 16 vCPUs (AMD EPYC).", "r²SCAN single point, 5 runs (spin-polarised): from 29 min (10 atoms, 1,274 k-points) to 77 min (20 atoms, 196 k-points, cell with vacuum) on 32 vCPUs (Intel Xeon), summing to 4.4 h.", "r²SCAN single point, with its SCF unconverged, 5 runs (spin-polarised): from 15 min (10 atoms, 1,764 k-points) to 27 min (20 atoms, 196 k-points, cell with vacuum) on 16 vCPUs (AMD EPYC), summing to 91 min.", "r²SCAN single point, with its SCF unconverged, 2 runs (20 atoms, 728 k-points, spin-polarised): 23 to 51 min each on 32 vCPUs (AMD EPYC).", "r²SCAN single point, out of memory (20 atoms, 728 k-points, spin-polarised): 5 s on 32 vCPUs (AMD EPYC).", "r²SCAN relaxation in a fixed cell, out of memory (40 atoms, 36 k-points, spin-polarised, cell with vacuum): 5 s on 32 vCPUs (AMD EPYC).", "Together these used 422 vCPU-hours.", "These runs were for 5 cuts of its faces together."]}}